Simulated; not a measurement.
{"formula": "Ca4ZnIn3", "space_group": "P4/mmm", "property": "plasma frequency and Fermi velocity", "method": {"name": "r²SCAN", "program": "Our DFT code and BoltzTraP2 26.3.1", "known_error": "In our tests on 28 metals, its plasma frequencies missed the measured ones by 13% in the median and were mostly too high, most of all in the magnets Fe and FeSn, at 1.7 and 2.6 times the measured."}, "notes": ["BoltzTraP2 interpolated the bands from 1539 irreducible k-points. The sums over the Fermi surface are at 300 K, without spin–orbit coupling. The plasma frequency is Drude's, unscreened. All electrons are taken to have one mean free path λ, which isn't calculated. Correlations that make electrons heavier are left out."], "structure": {"cell": {"a": 3.74, "c": 15.622}, "sites": [["Ca", "2g", 0, 0, 0.115], ["Ca", "2g", 0, 0, 0.373], ["Zn", "1c", 0.5, 0.5, 0], ["In", "1d", 0.5, 0.5, 0.5], ["In", "2h", 0.5, 0.5, 0.2438]], "relaxed_in": "r²SCAN", "starting_structure": "a calculated one from the Alexandria database"}, "values": {"plasma_frequency_eV": 5.5, "rms_fermi_velocity_1e5_m_per_s": 8.26, "resistivity_times_mean_free_path_1e-16_ohm_m2": 14.3, "lowest_plasma_frequency_eV": 4.65, "highest_plasma_frequency_eV": 5.87, "resistivity_times_mean_free_path_along_best_axis_1e-16_ohm_m2": 12.7, "resistivity_times_mean_free_path_along_worst_axis_1e-16_ohm_m2": 19.0}, "ground_state": {"method": "r²SCAN", "program": "our DFT code", "energy_above_hull_meV_per_atom": 21, "magnetic_order": "none"}, "repeats": [{"of": "a sum over the Fermi surface", "report": ["Fermi surface at 300 K, on the structure that our DFT code relaxed, by BoltzTraP2 on VASP's bands in r²SCAN without spin–orbit coupling.", "The plasma frequency is 6.02 eV in the ab plane and 4.86 along c, with a root mean square of 5.66. The root-mean-square velocity is 8.52 × 10⁵ m/s. On its own k-mesh and at 300 K, this sum has 0.46 states per eV and atom at the Fermi level.", "With one mean free path for all electrons, the resistivity times that path is 12.4 × 10⁻¹⁶ Ω m² in the ab plane and 18.1 along c, with a harmonic mean of 13.8.", "Each run chooses its own uniform k-mesh, which here has 160,000 points, so part of any difference from another run may be the mesh's."], "run_times": {"this_calculation": ["BoltzTraP2, band interpolation and Boltzmann transport, 5 runs (8 atoms, 9 bands): from 20 s (637 irreducible k-points) to 44 s (1,539 irreducible k-points) on 4 vCPUs (AMD EPYC), summing to 2.3 min.", "BoltzTraP2, band interpolation and Boltzmann transport, 2 runs (8 atoms, 9 bands): 1.8 min (4,212 irreducible k-points) and 15 min (11,284 irreducible k-points) on 32 vCPUs (AMD EPYC)."]}}], "notes_on_the_results": {"notes": ["The plasma frequency is 5.87 eV in the ab plane and 4.65 along c, with a root mean square of 5.50. On their own k-mesh, these sums have 0.46 states per eV and atom at the Fermi level.", "The resistivity times λ is 12.7 × 10⁻¹⁶ Ω m² in the ab plane and 19.0 along c, with a harmonic mean of 14.3."]}, "run_times": {"this_property": ["Our DFT code, r²SCAN single point with band energies (8 atoms, 256 k-points, bands at 45 k-points): 18 s on 4 vCPUs (AMD EPYC).", "Our DFT code, r²SCAN single point with band energies, 8 runs (8 atoms, 256 k-points): from 11 s (bands at 255 k-points) to 30 s (bands at 320 k-points) on 16 vCPUs (AMD EPYC), summing to 2.6 min.", "BoltzTraP2, band interpolation and Boltzmann transport, 5 runs (8 atoms, 9 bands): from 19 s (637 irreducible k-points) to 46 s (1,539 irreducible k-points) on 4 vCPUs (AMD EPYC), summing to 2.4 min.", "Together these used 52 vCPU-minutes."]}}